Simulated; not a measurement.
{"film": "Mo", "face": "Mo(321)", "precursor": "MoO2I2", "co_reactants": ["SiH4"], "about": "A calculated cycle of thermal atomic layer deposition (ALD), in growth on one face of the film itself, so it says nothing of nucleation on another material. Its values are calculated, and use a measurement only where they say so. The precursor and the process may never have been tried, and volatility wasn't calculated. * marks an adsorbed species, (g) a gas and (s) a solid. Formulas show which atoms are joined, and no multiple bonds.", "caveat": "In rev-vdW-DF2's tests of this slab with Cl, CO and an adatom, a finer k-mesh than the energies' moved an energy of adsorption by up to 0.02 eV (0.9%), a wider cell (where the site was the same) by 0.010 eV (0.5%), and more held layers by 0.007 eV (0.4%), where the percentages are of those energies' mean size.", "series": ["Thermal ALD on Mo(321) with SiH4, in which the metal's precursor changes", "Thermal ALD on Mo(321) from MoO2I2, in which the co-reactant changes", "Thermal ALD from MoO2I2 and SiH4, in which the film or its face changes"], "conditions": "MoO2I2 at 10 Pa for 2 s, then SiH4 at 100 Pa for 10 s, each followed by 5 s in vacuum.", "method": {"slab": "The slab was cut from the crystal at rev-vdW-DF2's lattice (a = 3.149 Å), and is 8.2 Å thick, with its lowest 45% of atoms held. It has narrow (110) terraces, between close-packed steps.", "dft": "Plane-wave PAW DFT in our DFT code. Each adsorbed fragment and each step was calculated alone on a slab about 11 to 14 Å wide. Learned potentials proposed poses and paths, and rev-vdW-DF2 gave the structures and the adsorbates' harmonic vibrations. r²SCAN+rVV10, optB88-vdW and RPBE are single points on those. optB88-vdW is close kin to rev-vdW-DF2, so their agreement shows little. RPBE has no dispersion, and can leave a molecule unbound on those structures, which acts as a false barrier to its landing, so its kinetics means little for bulky precursors.", "network": "The steps were listed by rule: the loss of each ligand, the scissions of small fragments, chosen transfers of H and of ligands, and the ways to volatile products. A step outside that list may be faster. A metal complex or silane that any of our cycles doses is taken only in the pose in which it lands, even where a step makes it on the face. Some have a form that is lower by 0.2 to about 2 eV, so such a step can be far too slow.", "rates": "Harmonic transition-state theory, on the adsorbates' own modes less a saddle's lowest, with those under 50 cm⁻¹ raised to that, and ideal gases with their full entropy. There's no tunnelling, and equivalent paths count once. Diffusion and a molecule's landing in its adsorbed state are assumed to have no barrier. An atom joins or leaves a solid, with no barrier, as a bare adatom. On a flat face a lone one usually lies well above the solid, so the last ligand may leave more easily at a real step or island. A metal atom can also do so with one of the face's O, as at a kink, and in a further run with one halogen. Either can give etching, which may or may not be real. Where DFT's layers of a compound film's own elements, or of Al or Zn, gather into islands, atoms also pass straight between those and the solids, which can speed etching as well as growth, though a step's values are a lone adatom's. Other atoms first have to leave theirs.", "simulation": "Our own mean-field rate equations, with 15 sites a nm² and nothing fitted to measurements, ran from the clean face for up to 100 cycles. Residues can go on building up for thousands, so even a growth that isn't marked as still changing may later fall, or stop. By-products never return, one with a metal, Si or B but no C or H leaves no faster than its vapour pressure in that functional allows (where it isn't also a reactant, and the calculated solids and 100 Pa of O2 can make it up; RPBE's is often many powers of ten above the others', and can give false etching), and the face keeps its structure. In a cycle, residues stay on top and block the face, and a solid that their chemical potentials favour is only noted. The precursor was also run by itself, on the steps that all its cycles on this face share, and once more with its metal's carbides, nitrides, oxides and phosphides free to grow and one atomic layer of the film within reach. Any carbon of its own can also become graphite, with no barrier, in a third such run, and in no other. In those three its own O, and its N except on a nitride, are crowded as its other fragments are. No other solid has a surface of its own, so the model can miss the growth of an oxide that ends a real window. The cycles ended sooner only where they repeated exactly, or were very slow to integrate. Any others are marked as still changing if their deposit varied by over 5% plus 0.005 atoms a nm² in the last 30, unless they swing. A swing's mean can depend on the time steps. Si or B that nothing takes up stays adsorbed, so its dose limits itself by assumption. Bare foreign adatoms that are under 1e-20 a site name no solid, unless the face also holds islands of them, or bare carbon chains. A gas whose solids weren't calculated is assumed to have another halide's vapour pressure: MoOI4 takes MoOBr4's. In rev-vdW-DF2 at 300 °C, 37 pairs of one metal's like chlorides, bromides and iodides, of which at least one was under 100 Pa, differed by a mean 0.8 powers of ten (6% of the free energy of vaporisation), and Mo's and Rh's fluorides by up to 4.", "crowding": "A fragment's binding weakens as in DFT's layers of it, or of one with the same two or more atoms other than H, and steeply beyond the densest, which a small cell can make too sharp for a large ligand. Any other, and NH3, is raised by the layer's spreading pressure times its van der Waals footprint, and if it's volatile by at most its binding. Any attraction in DFT's layers is left out, unless single atoms gather into islands. A gas with a calculated vapour pressure counts as volatile above 1e-4 Pa, a sharp switch that can itself start or stop the growth. Only this cycle's own layers lend their curves, so another cycle on this face may crowd the same fragment differently. A molecule that may lie on top of the layer takes almost no room, so one that evaporates slowly can pile up past a layer. A metal complex's saddle is raised as its reactants are, and any other by the mean of its two sides. There are no hydrogen bonds between unlike species, so NH3 and H2O are hindered too much. In 5678 of our rev-vdW-DF2 calculations of a fragment or a saddle in a layer of another, made after this rule was chosen, the mean rise was 0.52 eV, and 0.80 eV by this rule, whose mean error was 0.50 eV (77% of the rises' mean size). 40% of those layers were of O, CO, Cl or F, and 75% on pure metals. A full layer can jam, since a step's products need their whole size in it, which can give a false lack of growth. Growth can be very sensitive to those sizes: making one residue 7% smaller cut one cycle's a hundredfold, and giving fragments that differ only in H their own sizes, in place of one, moved some onsets by over 200 K, in several functionals alike. The model also assumes that H crowds only H, that bare metal atoms crowd only each other, that a co-reactant's own O, N, halogen, Si, B, Al or Zn species crowd only each other (but for O beside a halide or oxide precursor), and that all the rest crowd each other. In DFT's layers those groups do crowd each other. The assumption stands in for a real layer's defects and for reactions on top of it, so the groups' amounts can add up to more than a real face holds. One further run has a single group."}, "checks_against_measurements": ["This model missed our pass mark against published processes (70% of each outcome right, and temperatures within 50 K, better than guessing their median and 75% in order). So did an earlier version, whose cases guided its changes. It ran at its own doses, on flat faces, and is fitted to no case, but wasn't built blind to any. Growth counted, self-limited or not, at any temperature that the paper tried, unless one foreign solid stayed favoured. The figures are rev-vdW-DF2's. Its new cases are too few for a pass. Of 6 processes that grew the metal, it grew it in 3, but all of those are just old cases with one more dose. In 6 that grew an oxide or a nitride, it grew no metal, but nothing else either. For 7 precursors, its temperatures of decomposition were a mean 219 K from the published ones (42% of the absolute temperature; +162 K with its sign), or 120 K (23%; +40 K) if their carbon can become graphite, against 85 K for guessing their median. Many of the published ones are only upper bounds, and one is disputed. On the old cases, which are no test of the changes, it grew the metal in 19 of the 24 that did (RPBE in 4, and rev-vdW-DF2 in 2 if every adsorbate crowds every other), and wrongly in 3 of the 11 that didn't. It was off by 78 K (16%; +58 K) in 18 lowest reported temperatures of growth, against 47 K for guessing, and by 267 K (50%; +255 K) in 8 of decomposition, or 126 K (24%; +37 K) with graphite, against 86 K. Temperatures outside 50 to 650 °C count as those ends, and without graphite 9 of the 15 precursors didn't decompose below 650 °C. Most of the processes that grew the metal burn the ligands of Ru, Rh or Ir, and none confirms the model's growth from a chloride, or of a silicide or an aluminide.", "Against the tabulated enthalpies of 26 whole reactions of 12 precursors (halides, carbonyls and RuO₄), for each molecule of precursor, the mean absolute error was 1.57 eV (47% of the mean size) in rev-vdW-DF2, 1.59 (47%) in r²SCAN+rVV10, 1.94 (57%) in optB88-vdW and 1.76 (52%) in RPBE. Every one was too far uphill in every method, so the methods' spread doesn't show this error. VASP repeated three of them in all but RPBE, and was a further 0.05 to 0.36 eV uphill (2% to 13% of the error). In rev-vdW-DF2, 93 differences between them of over 0.3 eV (5.1 on average) were 15% off, and 95% had the right sign. So rev-vdW-DF2 missed our pass mark (0.5 eV and 15%). For 3 that burn two precursors' ligands, the mean absolute error was 5.53 eV (8.9% of the mean size) in rev-vdW-DF2, 4.46 (7.1%) in r²SCAN+rVV10, 5.67 (9.1%) in optB88-vdW and 4.88 (7.8%) in RPBE. So rev-vdW-DF2 missed our pass mark (the same).", "Against 15 barriers of small molecules on Ru, Rh, Ir and NiAl, derived from measurements (three are those of functionals that match molecular beams, one of them RPBE), the mean absolute error was 0.41 eV (46% of the mean size) in rev-vdW-DF2, 0.50 (55%) in r²SCAN+rVV10, 0.35 (39%) in optB88-vdW and 0.16 (18%) in RPBE. On average rev-vdW-DF2 put the 7 from the gas 0.56 eV (77%) too low, the 5 splittings on the surface 0.29 eV (31%) too low and the 3 recombinations 0.28 eV (22%) too high. In rev-vdW-DF2, 29 differences between them of over 0.2 eV (0.87 on average) were 58% off, and 86% had the right sign. So rev-vdW-DF2 missed our pass mark (0.2 eV and 25%, with differences under 50% off and 85% right in sign). RPBE met it. Trends between faces are barely tested. No measured case had a halogen, a precursor or a large ligand, or was on Mo or a silicide.", "Against 9 binding energies of H, O and small molecules on Ru, Rh and Ir, derived from measurements, the mean absolute error was 0.33 eV (29% of the mean size) in rev-vdW-DF2, 0.49 (43%) in r²SCAN+rVV10, 0.33 (29%) in optB88-vdW and 0.29 (25%) in RPBE. In rev-vdW-DF2, all of them were too strong. RPBE's error is mostly that of NH₃ and two alkanes, which it binds too weakly or not at all. In rev-vdW-DF2, 7 differences between them of over 0.2 eV (0.61 on average) were 25% off, and 100% had the right sign. So rev-vdW-DF2 missed our pass mark (0.2 eV and 25%, with differences under 50% off and 85% right in sign). Trends between faces are barely tested. No measured case had a halogen, a precursor or a large ligand, or was on Mo or a compound."], "this_network": {"fragments": 46, "steps": {"with a saddle": 46, "with no saddle on their lowest proposed path": 11, "with an estimated top": 6, "dropped, since a fragment of theirs falls apart by itself": 8, "left out for want of a value": 1}, "layers": 7, "left_out": ["SiI* + H* → HI* + Si*"]}, "how_steps_are_given": "Each functional's list is the reaction energy and the barrier (electronic, in eV), and log10 of the rate constant per second at 200, 300 and 400 °C. All are for the bare face, and count from reactants that lie apart, so crowding changes them. A rate is the constant times each reactant's coverage, and a landing's is for one site at its dose's pressure. The bonds and the prefactor are rev-vdW-DF2's, and the prefactor goes with the electronic barrier at 300 °C. The lists of fastest steps rank only scissions, chosen transfers and desorption, and not additions or most other reverse steps, which may be faster.", "cycle": {"simulation": "rev-vdW-DF2's at 575 °C", "outcome": "self-limited growth, with solid SiO2 favoured", "its last cycle's balance for each Mo atom, to two figures, without traces but with side reactions, which an endless supply of gas can make huge": "1.2 MoO2I2(g) + 2.6 SiH4(g) → Mo(s) + 0.25 MoOI2(g) + 0.39 SiI2(g) + 2.2 SiO(g) + 5.3 H2(g) + 0.068 I2(g) + 1.1 I(g)", "doubt": "For its gases to leave at 575 °C, the model's crowding has to weaken their binding: SiO's by at least 1.5 eV, I's by at least 1.2 eV, SiI2's by at least 3.9 eV and MoOI2's by at least 4.1 eV. On a real face they may stay, or react in another way.", "route": "One closed route along that cycle's net flows, for one unit of Mo. Others run beside it, so its net reaction needn't be the balance.", "net": {"reaction": "MoO2I2(g) + 2 SiH4(g) → Mo(s) + 2 SiO(g) + 4 H2(g) + 2 I(g)", "electronic energy, and free energy at 200, 300 and 400 °C with each gas at 1 bar, in eV": {"rev-vdW-DF2": [5.44, 2.49, 1.91, 1.33], "r²SCAN+rVV10": [6.1, 3.15, 2.57, 1.99], "optB88-vdW": [5.52, 2.57, 1.99, 1.4], "RPBE": [5.61, 2.65, 2.07, 1.49]}, "agreement": "The functionals agree on the sign at 300 °C, where they differ by up to 0.66 eV, or 31% of its mean size.", "by_other_methods": {"about": "Enthalpy at 298 K, partly from measurement. The gases and the solid's free atoms are in each method, in Gaussians, with rev-vdW-DF2's vibrations. The atoms condense by their elements' measured enthalpies of sublimation (CRC Handbook, 2000), and a compound forms from its elements in rev-vdW-DF2. It has no spin–orbit coupling, whose lowering of a heavy atom would put deposition further downhill. No rate or simulation uses it. Against the tabulated enthalpies of 12 reductions of gaseous halides and oxides by H₂, the mean absolute error was 0.46 eV (20% of the mean size) in ωB97M-V, 0.55 (23%) in ωB97M(2) and 0.35 (15%) in CCSD(T). So ωB97M-V missed our pass mark (0.5 eV and 15%). On the 26 reactions by which the slabs' methods were checked, the mean absolute error was 0.72 eV (21% of the mean size) in ωB97M-V, 0.85 (25%) in ωB97M(2) and 0.32 (9.4%) in CCSD(T). On the 3 that burn ligands, the mean absolute error was 1.68 eV (2.7% of the mean size) in ωB97M-V, 1.68 (2.7%) in ωB97M(2) and 0.32 (2.1%) in CCSD(T) (on the 1 that gave a value). No scored case had Rh or Ir.", "enthalpy_at_25_°C_eV": {"CCSD(T)": 4.22, "ωB97M-V": 3.4, "ωB97M(2)": 4.69}}}, "doses": [{"dose": "MoO2I2", "sum": "MoO2I2(g) → Mo(s) + 2 I(g) + 2 O*", "steps": [{"step": "MoO2I2(g) → MoO2I2*", "rev-vdW-DF2": [-7.06, 0.0, 3.6, 3.6, 3.5], "r²SCAN+rVV10": [-7.81, 0.0, 3.6, 3.6, 3.5], "optB88-vdW": [-6.9, 0.0, 3.6, 3.6, 3.5], "RPBE": [-4.81, 0.0, 3.6, 3.6, 3.5]}, {"step": "MoO2I2* → MoO2I* + I*, with no saddle by assumption", "note": "Many starts of MoO2I2* fell apart as they relaxed on the learned potential PET-MAD, so the simulation lets it split and rejoin with no saddle, beside any path that has one. DFT didn't test that.", "reaction_energy_eV": {"rev-vdW-DF2": -0.19, "r²SCAN+rVV10": -0.22, "optB88-vdW": -0.2, "RPBE": -0.24}}, {"step": "MoO2I* → MoO2* + I*", "rev-vdW-DF2": [-0.94, 0.13, 10.8, 11.1, 11.2], "r²SCAN+rVV10": [-0.99, 0.1, 11.1, 11.3, 11.4], "optB88-vdW": [-0.94, 0.13, 10.8, 11.1, 11.2], "RPBE": [-1.11, 0.1, 11.2, 11.3, 11.5], "bonds_at_the_saddle": "Mo–I 3.26 Å", "log10_prefactor": 12.2}, {"step": "MoO2* → MoO* + O*", "rev-vdW-DF2": [0.12, 0.96, 3.1, 4.9, 6.2], "r²SCAN+rVV10": [0.07, 0.96, 3.2, 4.9, 6.2], "optB88-vdW": [0.12, 0.91, 3.6, 5.3, 6.5], "RPBE": [0.03, 0.9, 3.7, 5.4, 6.6], "bonds_at_the_saddle": "Mo–O 2.34 Å", "log10_prefactor": 13.3}, {"step": "MoO* → Mo(s) + O*, as at a kink, with no saddle by assumption", "reaction_energy_eV": {"rev-vdW-DF2": -0.34, "r²SCAN+rVV10": -0.37, "optB88-vdW": -0.3, "RPBE": -0.28}}, {"step": "I* → I(g)", "times": "2", "rev-vdW-DF2": [3.8, 3.8, -26.0, -19.0, -14.1], "r²SCAN+rVV10": [4.01, 4.01, -28.3, -20.9, -15.8], "optB88-vdW": [3.75, 3.75, -25.5, -18.6, -13.8], "RPBE": [3.23, 3.23, -19.9, -14.0, -9.9], "log10_prefactor": 14.4}]}, {"dose": "SiH4", "sum": "2 SiH4(g) + 2 O* → 2 SiO(g) + 4 H2(g)", "steps": [{"step": "SiH4(g) → SiH2* + 2 H*", "times": "2", "note": "No minimum was found for SiH4*, whose pieces stand for it.", "rev-vdW-DF2": [-3.66, 0.0, 5.2, 5.1, 5.1], "r²SCAN+rVV10": [-4.16, 0.0, 5.2, 5.1, 5.1], "optB88-vdW": [-3.45, 0.0, 5.2, 5.1, 5.1], "RPBE": [-3.06, 0.0, 5.2, 5.1, 5.1]}, {"step": "SiH2* → SiH* + H*", "times": "2", "rev-vdW-DF2": [-0.53, 11.2, 11.5, 11.7], "r²SCAN+rVV10": [-0.58, 0.17, 11.3, 11.6, 11.8], "optB88-vdW": [-0.51, 0.2, 10.9, 11.3, 11.5], "RPBE": [-0.49, 0.23, 10.7, 11.1, 11.4], "bonds_at_the_saddle": "Si–H 1.54 Å", "log10_prefactor": 13.1}, {"step": "SiH* → Si* + H*", "times": "2", "rev-vdW-DF2": [-0.68, 0.03, 12.9, 12.9, 12.9], "r²SCAN+rVV10": [-0.74, 0.04, 12.7, 12.8, 12.8], "optB88-vdW": [-0.7, 0.03, 12.8, 12.9, 12.9], "RPBE": [-0.71, 0.03, 12.9, 12.9, 13.0], "bonds_at_the_saddle": "Si–H 1.81 Å", "log10_prefactor": 13.2}, {"step": "Si* + O* → SiO*", "times": "2", "rev-vdW-DF2": [0.45, 0.86, 3.9, 5.5, 6.6], "r²SCAN+rVV10": [0.49, 1.01, 2.3, 4.2, 5.5], "optB88-vdW": [0.43, 0.85, 4.0, 5.6, 6.7], "RPBE": [0.41, 0.81, 4.4, 5.9, 7.0], "bonds_at_the_saddle": "O–Si 2.39 Å", "log10_prefactor": 13.1}, {"step": "SiO* → SiO(g)", "times": "2", "rev-vdW-DF2": [4.48, 4.48, -30.4, -22.2, -16.5], "r²SCAN+rVV10": [5.09, 5.09, -36.9, -27.6, -21.1], "optB88-vdW": [4.32, 4.32, -28.7, -20.8, -15.3], "RPBE": [3.88, 3.88, -24.0, -16.9, -12.0], "log10_prefactor": 17.2}, {"step": "2 H* → H2*", "times": "4", "rev-vdW-DF2": [1.09, 1.13, 1.6, 3.8, 5.3], "r²SCAN+rVV10": [1.22, 1.23, 0.1, 2.6, 4.3], "optB88-vdW": [1.1, 1.15, 1.4, 3.6, 5.1], "RPBE": [1.1, 1.13, 1.5, 3.7, 5.2], "bonds_at_the_saddle": "H–H 1.11 Å", "log10_prefactor": 13.7}, {"step": "H2* → H2(g)", "times": "4", "rev-vdW-DF2": [0.44, 0.44, 10.3, 11.0, 11.5], "r²SCAN+rVV10": [0.57, 0.57, 8.9, 9.9, 10.5], "optB88-vdW": [0.41, 0.41, 10.6, 11.3, 11.8], "RPBE": [0.27, 0.27, 12.1, 12.5, 12.8], "log10_prefactor": 14.9}]}]}, "competing_reactions": {"fastest_steps_of_each_reactant_and_ligand": {"MoO2I2*": [{"step": "MoO2I2* → MoO2I* + I*, with no saddle by assumption", "values": "as above"}, {"step": "MoO2I2* → MoO2I* + I*", "rev-vdW-DF2": [-0.19, 0.19, 10.7, 11.1, 11.3], "r²SCAN+rVV10": [-0.22, 10.9, 11.2, 11.4], "optB88-vdW": [-0.2, 0.2, 10.6, 11.0, 11.3], "RPBE": [-0.24, 0.15, 11.2, 11.4, 11.6], "bonds_at_the_saddle": "Mo–I 3.27 Å", "log10_prefactor": 12.8}, {"step": "MoO2I2* → MoOI2* + O*", "note": "In DFT further bonds parted beyond its top.", "rev-vdW-DF2": [-0.68, 0.19, 10.5, 10.8, 11.1], "r²SCAN+rVV10": [-0.75, 10.6, 11.0, 11.2], "optB88-vdW": [-0.67, 0.15, 10.9, 11.2, 11.4], "RPBE": [-0.84, 0.09, 11.6, 11.8, 11.9], "bonds_at_the_saddle": "Mo–O 2.37 Å", "log10_prefactor": 12.5}, {"step": "MoO2I2* → MoO2I2(g)", "rev-vdW-DF2": [7.06, 7.06, -56.3, -43.4, -34.3], "r²SCAN+rVV10": [7.81, 7.81, -64.3, -50.0, -39.9], "optB88-vdW": [6.9, 6.9, -54.6, -41.9, -33.0], "RPBE": [4.81, 4.81, -32.3, -23.5, -17.4], "log10_prefactor": 18.7}]}, "the_precursor_alone": {"about": "One dose and purge of the precursor on the clean face at 400 °C, in rev-vdW-DF2's simulation.", "gases_given_off_less_taken_up_per_nm2": {"MoO2I2(g)": -10, "MoOI3(g)": 5.5, "I2(g)": 2.0, "MoI4(g)": 0.052, "I(g)": 0.015}, "left_on_each_nm2": {"O*": 15}, "doubt": "For its gases to leave at 400 °C, the model's crowding has to weaken their binding: MoOI3's by at least 4.7 eV and I2's by at least 3.1 eV. On a real face they may stay, or react in another way.", "one_of_its_routes": "MoO2I2(g) → 1/3 Mo(s) + 2/3 MoOI3(g) + 4/3 O*", "steps": [{"step": "MoO2I2(g) → MoO2I2*", "values": "as above"}, {"step": "MoO2I2* → MoOI2* + O*", "times": "2/3", "values": "as above"}, {"step": "MoO2I2* → MoO2I* + I*, with no saddle by assumption", "times": "1/3", "values": "as above"}, {"step": "MoO2I* → MoO2* + I*", "times": "1/3", "values": "as above"}, {"step": "MoOI2* + I* → MoOI3*", "times": "2/3", "rev-vdW-DF2": [0.93, 0.96, 1.7, 3.5, 4.8], "r²SCAN+rVV10": [1.02, 1.04, 0.8, 2.8, 4.1], "optB88-vdW": [0.85, 0.9, 2.4, 4.0, 5.2], "RPBE": [1.04, 1.08, 0.5, 2.5, 3.9], "bonds_at_the_saddle": "Mo–I 3.24 Å", "log10_prefactor": 12.0}, {"step": "MoOI3* → MoOI3(g)", "times": "2/3", "rev-vdW-DF2": [7.51, 7.51, -59.8, -46.0, -36.4], "r²SCAN+rVV10": [8.11, 8.11, -66.3, -51.4, -40.9], "optB88-vdW": [7.34, 7.34, -58.0, -44.6, -35.1], "RPBE": [5.24, 5.24, -35.6, -26.1, -19.4], "log10_prefactor": 20.0}, {"step": "MoO2* → MoO* + O*", "times": "1/3", "values": "as above"}, {"step": "MoO* → Mo(s) + O*, as at a kink, with no saddle by assumption", "times": "1/3", "values": "as above"}]}, "by_thermodynamics": {"about": "Each reactant's most favourable overall reaction by itself or with the film, whatever its rate, among the calculated solids and this network's gases, by rev-vdW-DF2's free energy at 300 °C.", "MoO2I2": {"reaction": "Mo(s) + MoO2I2(g) → MoI2(s) + MoO2(s)", "electronic energy, and free energy at 200, 300 and 400 °C with each gas at 1 bar, in eV": {"rev-vdW-DF2": [-2.69, -1.48, -1.24, -1.01], "r²SCAN+rVV10": [-3.13, -1.92, -1.68, -1.45], "optB88-vdW": [-2.95, -1.74, -1.5, -1.27], "RPBE": [-0.73, 0.47, 0.71, 0.95]}, "agreement": "The functionals disagree on the sign at 300 °C, where they differ by up to 2.39 eV, or 186% of its mean size."}, "SiH4": {"reaction": "3 Mo(s) + SiH4(g) → Mo3Si(s) + 2 H2(g)", "electronic energy, and free energy at 200, 300 and 400 °C with each gas at 1 bar, in eV": {"rev-vdW-DF2": [-1.44, -1.94, -2.03, -2.13], "r²SCAN+rVV10": [-1.55, -2.05, -2.14, -2.23], "optB88-vdW": [-1.19, -1.69, -1.78, -1.88], "RPBE": [-1.24, -1.74, -1.83, -1.93]}, "agreement": "The functionals agree on the sign at 300 °C, where they differ by up to 0.36 eV, or 19% of its mean size."}}, "decomposition_in_the_gas": {"method": "Single points in Gaussian bases in our DFT code, on PBE0-D3(BJ) structures, for the single steps that a search with the learned potential OrbMol-v2 found likeliest. Saddles have transition-state theory's rates, and bonds that break without one a ceiling, from rejoining at every collision. The rates are for 10 Pa of the vapour in 100 Pa of N2, and are forward ones alone, so less is lost where the products rejoin. Surfaces, chains and routes of several steps aren't counted, and can be far faster. Against 5 measured rates of silanes' and aluminium alkyls' eliminations at high pressure, the rates were off by a mean factor of 18.1 in ωB97M-V, 19.8 in PBE0-D3(BJ) and 86.0 in r²SCAN-D4. As free-energy barriers, in ωB97M-V, 8 differences between them of over 0.2 eV (0.68 on average) were 29% off, and 100% had the right sign. So ωB97M-V missed our pass mark (tenfold, with differences under 50% off and 85% right in sign). No transition metal's rate was checked, nor the slowing at low pressure. These rates aren't in the simulation.", "MoO2I2": {"fastest_at_400_°C": "MoO2I2 → MoO2I + I", "log10 of a ceiling on the calculated channels' forward rate per second at 200, 300 and 400 °C": {"ωB97M-V": [-12.8, -8.4, -5.3], "PBE0-D3(BJ)": [-15.4, -10.5, -7.0], "r²SCAN-D4": [-16.6, -11.4, -7.8], "ωB97M(2)": [-16.1, -11.0, -7.5], "CCSD(T)": [-15.3, -10.3, -6.9]}}, "SiH4": {"fastest_at_400_°C": "SiH4 → SiH2 + H2", "doubts": ["This molecule is one of the check's. At 837 °C and high pressure, ωB97M-V's rate for single molecules is 7.4 times too slow."], "log10 of the calculated channels' forward rate per second at 200, 300 and 400 °C": {"ωB97M-V": [-13.9, -9.4, -6.3], "PBE0-D3(BJ)": [-14.8, -10.2, -6.9], "r²SCAN-D4": [-15.2, -10.5, -7.2], "ωB97M(2)": [-14.9, -10.2, -7.0], "CCSD(T)": [-14.4, -9.8, -6.7]}}}}, "simulated_growth": {"about": "Simulated every 25 °C. Growth is the metal's atoms a nm² in the last cycle, and counts from 0.15. It's unlimited, as in chemical vapour deposition, if it's over 30 or if a dose of the precursor by itself still deposits over a quarter as much after 200 to 1,900 s of it, on the shared steps, which lack any traps or routes that this cycle's add. That deposit may then still be changing, by tenfold or more. What one reactant deposits otherwise is named at about that share, and etching is a net loss of the metal. Such rates assume an endless supply of gas. Self-limited growth needn't be saturated, since the cycle may clear the residues that stop a reactant by itself. A window is where growth is self-limited, the metal's share of the deposit is within 9 at.% of the film's, the precursor doesn't go on depositing with its residues, and no foreign solid is named. One is named only if it's favoured at the end of every dose (in unlimited growth, of the precursor's), among the elements and the incomplete set of compounds, nearly all binary, that were calculated. The face also has to hold over one atom a nm² of each of its foreign elements, even if only in whole ligands, so a solid may be favoured within a window too. Of several, the one that gains most for each of its atoms is named, though another may be more stable. All four functionals put every checked deposition from a halide, a carbonyl or RuO4 too far uphill, by about half of its enthalpy's mean size, so a lack of growth, or etching, may be false even where they agree.", "doubt": "In the model all sites are alike, and each fragment and top has the best place that was found, so on this face every site can act as the step's edge, and the terraces have no paths of their own. MoO3 or SiO leaves as fast as its vapour pressure in the model allows at 550 to 650 °C in rev-vdW-DF2; 550 to 650 °C in optB88-vdW; 425 to 525 °C in RPBE. That rate is an upper bound, and the pressure can be several powers of ten off, so any etching, onset or end of growth there is unsure. In rev-vdW-DF2 MoO2I2's dose is over 10,000 times its vapour pressure at 50 to 75 °C, so it would probably just condense there. The model doesn't let it, so any growth there may be false. Near or below the simulated amounts of O*, DFT's layers rebuild the face or react, so their saturation is unsure, and a real face may go on reacting.", "rev-vdW-DF2": {"outcomes": {"50 to 225 °C": "no growth of Mo, with solid SiO2 favoured", "250 to 325 °C": "no growth of Mo, with solid SiO2 favoured; the precursor by itself deposits more if its residues can form MoO2", "350 to 550 °C": "no growth of Mo, with solid SiO2 favoured", "575 to 650 °C": "self-limited growth, with solid SiO2 favoured"}, "°C": [100, 150, 200, 250, 300, 350, 400], "Mo in a cycle": [0, 0, 0, 0, 0, 0, 0], "Mo from the precursor alone": [0, 0, 0.023, 0.027, 0, 0, 0], "the same if its residues can form solids": [0, 0, 0.024, 0.36, 1.1, 0.02, 0], "at_400_°C_where_the_cycles_give_no_growth": {"left_on_each_nm2": {"Si*": 16, "O*": 16}, "most_limiting_step": "The face is still slowly filling with O, of which the doses remove less than they bring."}}, "r²SCAN+rVV10": {"outcomes": {"50 to 650 °C": "no growth of Mo, with solid SiO2 favoured"}, "°C": [100, 150, 200, 250, 300, 350, 400], "Mo in a cycle": [0, 0, 0, 0, 0, 0, 0], "Mo from the precursor alone": [0, 0, 0, 0.029, 0, 0, 0], "still_changing_in_the_last_cycle": "175 °C", "at_400_°C_where_the_cycles_give_no_growth": {"left_on_each_nm2": {"O*": 17, "Si*": 16}, "most_limiting_step": "The face is still slowly filling with O, of which the doses remove less than they bring."}}, "optB88-vdW": {"outcomes": {"50 to 225 °C": "no growth of Mo, with solid SiO2 favoured", "250 to 350 °C": "no growth of Mo, with solid SiO2 favoured; the precursor by itself deposits more if its residues can form MoO2", "375 to 575 °C": "no growth of Mo, with solid SiO2 favoured", "600 to 650 °C": "self-limited growth, with solid SiO2 favoured"}, "°C": [100, 150, 200, 250, 300, 350, 400], "Mo in a cycle": [0, 0, 0, 0, 0, 0, 0], "Mo from the precursor alone": [0, 0, 0.028, 0.027, 0, 0, 0], "the same if its residues can form solids": [0, 0.035, 0.023, 0.29, 1.1, 0.74, 0.0093], "at_400_°C_where_the_cycles_give_no_growth": {"left_on_each_nm2": {"O*": 17, "Si*": 16}, "most_limiting_step": "The face is still slowly filling with O, of which the doses remove less than they bring."}}, "RPBE": {"outcomes": {"50 to 425 °C": "no growth of Mo, with solid SiO2 favoured", "450 to 500 °C": "self-limited growth, with solid SiO2 favoured", "525 to 550 °C": "self-limited growth", "575 to 650 °C": "the equations couldn't be integrated"}, "°C": [100, 150, 200, 250, 300, 350, 400], "Mo in a cycle": [0, 0, 0, 0, 0, 0, 0.0062], "Mo from the precursor alone": [0, 0, 0, 0, 0, 0, -0.0052], "at_400_°C_where_the_cycles_give_no_growth": {"left_on_each_nm2": {"Si*": 16, "MoO3*": 3.4, "O*": 2.6}, "most_limiting_step": "SiO* → SiO(g), in the dose and purge of SiH4. Its barrier on the bare face is 3.88 eV. Made ten times faster both ways, it raises the growth a few cycles later from 0.0062 to 0.19, the most of 13 tried that pile up no residue. Over the last 20 of 200 more cycles the mean growth is 0.19 with that haste, and 0.0062 without. The gas's vapour pressure may be what limits it."}}, "rev-vdW-DF2, if every adsorbate crowds every other": {"50 to 75 °C": "no growth of Mo, with solid MoO2 favoured", "100 to 225 °C": "no growth of Mo, with solid SiO2 favoured", "250 to 300 °C": "no growth of Mo, with solid SiO2 favoured; the precursor by itself deposits more if its residues can form MoO2", "325 °C": "no growth of Mo, with solid MoO2 favoured; the precursor by itself deposits more if its residues can form MoO2", "350 to 500 °C": "no growth of Mo, with solid MoO2 favoured", "525 °C": "no growth of Mo, with solid SiO2 favoured", "550 to 575 °C": "no growth of Mo, with solid MoO2 favoured", "600 °C": "self-limited growth, with solid MoO2 favoured", "625 to 650 °C": "no growth of Mo, with solid MoSi2 favoured"}, "rev-vdW-DF2, if a metal atom can join or leave the film with one halogen, as at a kink": {"50 to 225 °C": "no growth of Mo, with solid SiO2 favoured", "250 to 325 °C": "no growth of Mo, with solid SiO2 favoured; the precursor by itself deposits more if its residues can form MoO2", "350 to 550 °C": "no growth of Mo, with solid SiO2 favoured", "575 to 650 °C": "self-limited growth, with solid SiO2 favoured"}}, "one_simulated_cycle": {"about": "Cycle 10 of rev-vdW-DF2's simulation at 575 °C, on each nm². Only the largest amounts are given.", "doses": [{"dose": "MoO2I2", "gases_given_off_less_taken_up": {"MoO2I2(g)": -0.27, "I(g)": 0.23, "SiO(g)": 0.15, "SiI2(g)": 0.083, "MoOI2(g)": 0.052, "I2(g)": 0.014}, "left_after_its_purge": {"Si*": 16, "O*": 16, "SiO*": 0.12}}, {"dose": "SiH4", "gases_given_off_less_taken_up": {"H2(g)": 1.1, "SiH4(g)": -0.56, "SiO(g)": 0.32}, "left_after_its_purge": {"Si*": 16, "O*": 15}}]}, "simulated_window_up_to_400_°C": {"rev-vdW-DF2": "none", "r²SCAN+rVV10": "none", "optB88-vdW": "none", "RPBE": "none", "agreement": "No functional has one.", "rev-vdW-DF2, if every adsorbate crowds every other": "none", "rev-vdW-DF2, if the steps whose tops weren't found have no barrier": "none", "rev-vdW-DF2, if a metal atom can join or leave the film with one halogen, as at a kink": "none"}}